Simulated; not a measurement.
{"formula": "Nb15Ru", "space_group": "Pm-3m", "property": "phonon-limited electrical resistivity", "method": {"name": "Harmonic phonons and their coupling to the electrons by linear response in r²SCAN, without spin–orbit coupling, and then the Boltzmann equation, whose result our own script scales to the converged plasma energy", "program": "dft", "known_error": "In our tests it gave 0.35 to 1.6 times the measured resistivities of 37 compounds, and typically 0.85 times."}, "notes": ["Its metals are perfectly ordered here, and a real alloy of them may not be. The resistivity is the ordered model's. Scattering by disorder is left out, and can far outweigh the phonons', so the disordered alloy's may be many times higher.", "The mesh of phonons stands for a supercell 13 Å wide. The electrons' smearing of 0.4 eV, with which the phonons were calculated, can hide a weak charge-density wave. For the sums over the Fermi surface, the phonons and their coupling were interpolated onto a much denser mesh.", "The wire is a square one along an edge of the cubic cell, whose walls scatter every electron diffusely. Wires in other directions may differ: in our two tests on cubic metals, they gave up to 7% more in NiAl, and about twice as much in ReO₃.", "In our tests on 20 superconductors, λ in r²SCAN was typically 1.5 times the value inferred from experiment."], "values": {"resistivity_300K_microohm_cm": 22, "resistivity_rise_300K_percent_per_K": 0.36, "resistivity_77K_microohm_cm": 3.4, "resistivity_of_8nm_wire_along_best_of_three_axes_300K_microohm_cm": 31, "current_weighted_mean_free_path_300K_nm": 3.2, "drude_lifetime_300K_fs": 4.5, "electronic_thermal_conductivity_by_wiedemann_franz_300K_W_per_m_K": 34, "plasma_energy_eV": 7.1, "root_mean_square_fermi_speed_1e6_m_per_s": 0.53, "states_of_both_spins_at_fermi_level_per_eV_per_atom": 1.18, "electron_phonon_coupling_lambda": 1.03, "transport_electron_phonon_coupling": 1.01, "phonon_energy_below_which_half_of_the_transport_coupling_lies_meV": 18, "phonon_energy_below_which_half_of_the_resistivity_at_77K_lies_meV": 16}, "structure": {"cell": {"a": 6.563}, "sites": [["Nb", "1a", 0, 0, 0], ["Nb", "3c", 0, 0.5, 0.5], ["Nb", "3d", 0.5, 0, 0], ["Nb", "8g", 0.2534, 0.2534, 0.2534], ["Ru", "1b", 0.5, 0.5, 0.5]], "relaxed_in": "r²SCAN", "starting_structure": "a guess, made by putting other elements into another crystal's structure, and relaxing or resizing it with learned potentials"}, "ground_state": {"method": "r²SCAN", "program": "dft", "energy_above_hull_meV_per_atom": 3, "magnetic_order": "none"}, "notes_on_the_results": {"notes": ["In μΩ cm, the resistivity is 1207 times the transport coupling, λ_tr, over the square of the plasma energy in eV, times 0.96 for how fully 300 K excites the phonons, and times 0.93 for the rest: the current favours the states that scatter least, and the bands change within kT of the Fermi level. The rise with temperature and the value at 77 K are by Ziman's formula, which at 77 K lay 10 to 80% above the full Boltzmann equation in our tests.", "The mean free path isn't scaled to the converged plasma energy, and its convergence with the mesh for the Fermi surface wasn't checked. With an eighth of the points on the mesh for the Fermi surface, the resistivity comes out within 1%, and the wire's differs by under 1%. The density of states on the mesh for the Fermi surface is 4% above the converged one, so λ is probably about as much too high. The figure that is given for the states at the Fermi level is the converged one, and not the mesh's. There were 2 runs, in which the phonons' mesh, the k-points and the Fermi surface's mesh stood for supercells of the following widths. At 11, 34 and 91 Å, the softest phonons depended much on their interpolation, and λ was 1.02. The run at 13, 39 and 92 Å gave this result."]}, "run_times": {"this_property": ["r²SCAN single point, 2 runs (16 atoms): 9 s (32 k-points) and 20 s (500 k-points) on 4 vCPUs (Intel Xeon).", "r²SCAN relaxation (16 atoms, 128 k-points, 3 steps): 9 s on 16 vCPUs (Intel Xeon).", "r²SCAN DFPT electron–phonon coupling with its ground state, Boltzmann resistivity and Eliashberg equations, 2 runs (16 atoms): 15 min (6×6×6 k-mesh, 2×2×2 q-mesh, 14×14×14 fine k- and q-mesh) and 41 min (108 k-points, 4-point q-mesh, 2,048-point fine k- and q-mesh) on 60 vCPUs (Intel Xeon).", "Together these used 56 vCPU-hours."]}}